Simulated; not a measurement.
{"material": "amorphous Zr₆₉Si₂₅Hf₆ oxide", "nominal_atomic_percent": {"Hf": 2.0, "O": 66.67, "Si": 8.33, "Zr": 23.0}, "how_its_cells_were_made": "The learned potential PET-MAD-S 1.6 cooled 6 melts of about 100 atoms (starting temperature 3900 to 4400 K) at 86 to 96 K/ps, with its pressure corrected to DFT's, to 45% of their starting temperature, and then to 300 K in a few ps. VASP, in r²SCAN+rVV10 without spin, then relaxed each glass's atoms and volume at 0 K. Springs kept the hot anions from pairing. So fast a quench leaves more disorder than a real glass has, and the composition may really crystallise or unmix.", "cell": "Number 3 of 6. One cell's values scatter about the glass's.", "atoms_in_the_cell": {"Hf": 2, "O": 66, "Si": 8, "Zr": 23}, "structure": {"method": "A learned potential's quench, last relaxed in r²SCAN+rVV10 by our DFT code.", "cubic_cell_side_angstrom": 10.603, "positions_angstrom": {"Hf": [[2.63, 0.7, 3.04], [8.41, 7.22, 6.95]], "O": [[3.32, 4.91, 0.26], [5.61, 0.44, 9.7], [6.08, 3.9, 8.18], [5.71, 5.95, 10.08], [1.38, 2.11, 1.73], [2.03, 4.96, 4.99], [1.38, 8.21, 7.96], [3.36, 6.55, 8.93], [3.19, 4.15, 2.84], [6.68, 7.59, 8.09], [5.41, 4.47, 4.95], [1.61, 8.42, 4.59], [7.31, 7.55, 2.85], [8.41, 5.09, 3.88], [2.86, 7.12, 6.32], [2.07, 8.88, 10.38], [7.63, 9.82, 8.81], [1.36, 3.44, 9.79], [2.85, 7.55, 1.92], [1.0, 5.96, 3.01], [9.46, 10.01, 0.47], [0.19, 7.65, 1.01], [10.25, 4.38, 1.74], [1.61, 0.81, 10.1], [10.37, 3.51, 4.73], [1.47, 5.42, 7.94], [6.31, 9.29, 4.42], [6.45, 0.09, 6.83], [7.91, 3.94, 9.8], [4.7, 8.8, 10.06], [4.35, 1.86, 3.67], [9.63, 3.52, 7.52], [8.07, 5.44, 7.93], [9.77, 7.63, 3.84], [3.41, 10.42, 4.78], [4.95, 2.31, 6.24], [10.07, 6.4, 6.2], [6.49, 10.13, 2.06], [7.67, 2.04, 8.33], [3.9, 0.52, 1.46], [4.04, 4.43, 6.97], [9.17, 1.39, 5.69], [0.97, 10.36, 6.24], [7.33, 3.6, 6.28], [6.95, 3.5, 2.7], [6.81, 1.39, 4.17], [5.02, 3.1, 1.02], [1.98, 2.3, 4.23], [9.96, 2.03, 0.31], [0.46, 0.47, 3.87], [5.09, 5.65, 1.96], [7.38, 8.11, 0.26], [4.84, 8.73, 6.31], [1.83, 2.94, 6.68], [6.85, 6.91, 5.47], [8.89, 9.12, 6.24], [3.96, 2.4, 9.28], [4.67, 7.13, 4.15], [9.13, 2.14, 2.75], [10.13, 10.56, 8.4], [3.59, 10.15, 7.99], [1.37, 9.83, 2.07], [8.76, 9.9, 3.22], [9.32, 7.59, 8.85], [7.23, 1.71, 0.67], [8.15, 5.6, 1.14]], "Si": [[8.0, 3.74, 8.0], [1.62, 8.42, 1.28], [7.3, 9.15, 3.1], [4.16, 4.38, 1.54], [2.24, 6.84, 7.8], [5.64, 7.94, 5.16], [5.64, 3.84, 6.57], [0.96, 2.18, 0.05]], "Zr": [[8.51, 3.49, 1.1], [3.44, 3.47, 5.14], [6.0, 2.44, 9.65], [3.01, 4.13, 8.87], [10.59, 9.0, 9.43], [6.52, 5.69, 3.5], [7.59, 6.36, 9.84], [10.26, 9.25, 4.73], [0.6, 1.65, 5.69], [8.48, 0.4, 7.37], [8.25, 3.0, 4.42], [5.33, 0.57, 5.29], [2.55, 6.78, 4.09], [9.67, 6.41, 2.34], [2.63, 9.26, 6.4], [5.68, 9.29, 8.21], [10.11, 0.58, 2.0], [3.49, 0.06, 10.04], [5.88, 1.65, 2.32], [1.06, 3.92, 3.08], [7.44, 10.03, 0.14], [0.26, 4.67, 6.48], [4.23, 6.97, 0.15]]}}, "density": {"method": "The volume that VASP's r²SCAN+rVV10 gave after the learned potential's quench.", "known_error": "It was 4% from the measured density (root mean square) in 45 oxide glasses and dense films.", "g_per_cm3": 5.2}, "thermal_conductivity": {"method": "Calculated by the harmonic theory of Allen and Feldman, in r²SCAN+rVV10 without spin, by our plane-wave PAW DFT code. That relaxed the cell's atoms again at its volume, to 0.003 eV/Å, and found its force constants by perturbation theory, at 500 eV and Γ. They were interpolated to 4×4×4 wavevectors, with the long-ranged forces of the Born charges. A mode's diffusivity sums its couplings to the others by the heat flux, and we gave that sum's delta function a Gaussian's standard deviation of 1.2 meV, which is four spacings of the lower half of the modes. The modes have Bose–Einstein statistics, and the structure is frozen at every temperature. Anharmonicity, the long free paths of sound waves, any electrons' heat and a film's interfaces are left out.", "known_error": "It usually reads low, and it failed its check on films. For about 55 bulk oxide glasses at room temperature, it gave a median 0.8 of the measured value, and 0.65 to 1.1 for eight in ten. About a quarter of those were measured as diffusivities, which we multiplied by our own heat capacities. For 19 oxide and nitride films the median was 0.8 too, but that range was 0.5 to 1.6, and it predicted the changes between one laboratory's films no better than assuming none. In–Zn and In–Ga–Zn oxides read 0.45 to 0.75, and no oxide of Hf or Zr could be checked. Other temperatures are nearly unchecked, and the cold values can be much lower still, as Si₃N₄'s was at 100 K.", "at_300_k_w_per_m_k": 0.957, "along_x_y_and_z_at_300_k_w_per_m_k": [0.947, 0.952, 0.971], "by_temperature_w_per_m_k": {"100 K": 0.442, "150 K": 0.639, "200 K": 0.782, "250 K": 0.884, "300 K": 0.957, "400 K": 1.05, "500 K": 1.1, "600 K": 1.13}}, "dielectric_response": {"method": "Perturbation theory in r²SCAN+rVV10 by our DFT code, on a shifted 2×2×2 mesh, with the ions' part from the harmonic modes at Γ. One soft mode can dominate that part in a cell.", "known_error": "These weren't themselves checked against measurements. In 356 oxide cells both constants were a median 2% above those of a method in VASP, whose static constant erred by about 25% against measured oxides. That one was 1.6 to 1.8 times too high for five of nine films with much La or Zr, and only 0.4 to 0.6 of the four highest measured constants, those of Nb₂O₅, SrTa₂O₆, LaLuO₃ and a bismuth borate.", "electronic_dielectric_constant": 4.25, "static_dielectric_constant": 19.3, "mean_born_charges_e": {"Hf": 5.14, "O": -2.39, "Si": 3.67, "Zr": 5.13}}, "run_times": ["r²SCAN+rVV10 relaxation, perturbation theory with a field and Allen–Feldman sums in our DFT code (99 atoms): 536 s on 16 vCPUs (AMD EPYC)."]}